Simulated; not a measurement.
{"formula": "PbGa2UBr8", "space_group": "P2/m", "property": "effective masses", "method": {"name": "r²SCAN+U without spin–orbit coupling or phonons, as the bare bands' conductivity masses, averaged over each edge's carriers at 300 K", "program": "The DFT code and BoltzTraP2 26.3.1", "known_error": "We have no test on magnets or on bands as narrow as its electrons', whose masses depend strongly on the functional and the U, and whose real carriers often hop as small polarons."}, "notes": ["A carrier's mass is the harmonic mean over directions.", "The distance to the next band is the least at one k-point, among the states within 0.1 eV of the edge.", "A density-of-states mass is that of one band with both spins which would hold as many carriers.", "The moments are held in their order, which a real crystal may have lost at 300 K. Another order, even of nearly the same energy, can halve or double a heavy mass.", "Values are capped at 50 mₑ. A heavier mass is only rough, and the interpolation's noise can make it far too light.", "These masses can depend strongly on the U, and with the same U two codes differed by a quarter in one of our tests. Real carriers in such a crystal may hop as small polarons, which are left out.", "In reality an actinide's 5f bands are much changed by spin–orbit coupling and by correlation, which are left out, so the figures for any edge that is made of them are only a rough guide.", "Coordinates of k are in the reciprocal axes of the conventional cell.", "The remaining notes are on the crystal's structure and ground state.", "The ground state's moments on uranium are the spins alone, without the orbital moments that spin–orbit coupling brings. The real moments on uranium, and their order, may be quite different, or they may vanish.", "In our tests on UO₂, CeO₂ and CeF₃, the gap in r²SCAN+U was about 1 to 3 eV too narrow (against the measured gaps in Chen and Kaltsoyannis, J. Phys. Chem. C 126, 11426, 2022; Lukens et al., Chemical Science, 2023; and Itoh et al., Journal of Luminescence, 2009).", "r²SCAN+U can choose the wrong magnetic order, or give one to a crystal that really has none."], "caution": "Some of these results are doubtful; see the notes after them.", "structure": {"cell": {"a": 6.925, "b": 8.87, "c": 7.229, "beta": 92.06}, "sites": [["Pb", "1a", 0, 0, 0], ["Ga", "2l", 0.5, 0.2333, 0.5], ["U", "1b", 0, 0.5, 0], ["Br", "2m", 0.2619, 0, 0.3427], ["Br", "2n", 0.2184, 0.5, 0.3211], ["Br", "4o", 0.2341, 0.2662, 0.8584]], "relaxed_in": "r²SCAN+U (U = 1 eV on uranium)", "starting_structure": "a calculated one from the Alexandria database"}, "values": {"electron_mass_mₑ": 33, "electron_masses_by_direction_mₑ": {"along a": 12, "along c": "over 50", "along b": "over 50"}, "electron_density_of_states_mass_mₑ": 8.6, "effective_density_of_conduction_states_at_300_K_per_cm3": 6.4e+20, "conduction_bottom_at": "zone-boundary point k = (0.5, 0, −0.5)", "distance_to_the_next_conduction_band_of_its_spin_eV": 0.11, "distance_to_the_conduction_bottom_of_the_other_spin_eV": 0.98, "hole_mass_mₑ": 2.1, "hole_masses_by_direction_mₑ": {"at 5° from c": 1.0, "at 5° from the normal to the bc plane": 2.6, "along b": 23}, "hole_density_of_states_mass_mₑ": 2.3, "effective_density_of_valence_states_at_300_K_per_cm3": 8.8e+19, "valence_top_at": "zone-boundary point k = (0.5, 0.5, 0)", "distance_to_the_next_valence_band_of_its_spin_eV": 0.16, "distance_to_the_valence_top_of_the_other_spin_eV": 0.01}, "ground_state": {"method": "r²SCAN+U", "program": "dft", "energy_above_hull_meV_per_atom": 114, "magnetic_order": "ferromagnetic", "kind_of_order_is_decided_in_this_method": false}, "notes_on_the_results": {"notes": ["Electrons, whose edge lies at the zone-boundary point k = (0.5, 0, −0.5): 12.1 mₑ along a, 150 along c and 350 along b, with a harmonic mean of 32.5. Their density-of-states mass, that of one band with both spins which would hold as many carriers as all their valleys do, is 8.64 mₑ. At the edge's own wavevector, the next band of its spin lies 0.14 eV higher. Among the states within 0.1 eV of the edge, that vertical distance falls to about 0.11 eV. The other spin's edge lies about 0.98 eV higher.", "HSE06 puts the conduction bottom at zone-boundary point k = (0.5, 0.5, 0), so the electrons' masses may differ from these.", "The gap of these bands, 1.19 eV, is well under HSE06's, 2.09, so their edges may be other states than the real ones, or have other shapes.", "The remaining notes are on the crystal's structure and ground state.", "The magnetic order is undecided, since the lowest states are too close to rank with confidence.", "The gap depends on the order: in r²SCAN+U and on the same k-points, another state, with opposed spins and no net moment, has a gap that is 0.05 eV wider.", "An order of the f orbitals shifts atoms by up to 0.02 Å, which is averaged out in the structure that is given."]}, "run_times": {"this_property": ["r²SCAN+U single point with band energies, 5 runs (12 atoms, 96 k-points, spin-polarised): from 41 s (bands at 61 k-points) to 2.9 min (bands at 320 k-points) on 16 vCPUs, summing to 9.1 min.", "BoltzTraP2, band interpolation and Boltzmann transport (12 atoms, 7 bands, 572 irreducible k-points): 5 s on 4 vCPUs (Intel Xeon).", "Together these used 2.4 vCPU-hours."]}}